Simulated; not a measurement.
{"formula": "HfZr6Rh2", "space_group": "C2/m", "property": "optical response and colour of a metal", "method": {"name": "r²SCAN", "program": "dft", "known_error": "In our tests on 21 metals, its reflectance near 633 nm missed the measured one by 4 percentage points in the median, but by 19 to 28 in copper, TiN and AuAl₂, and in an earlier test by 38 in VN."}, "notes": ["The spectrum is that of independent particles, without local fields or spin–orbit coupling. The free electrons' damping isn't calculated, but taken as 0.1 eV. The transitions between bands are smeared by 0.1 eV, and their lifetimes, which would smooth peaks and dips, are left out.", "A reflectance is a flat surface's at normal incidence, and the colour is that of its mirror reflection in daylight. They and ε are means over polarisations. The film is free-standing and has that mean ε, and the sunlight is AM1.5G. The sphere is far smaller than the wavelength, and a value for a range is a mean over photon energy.", "The lowest plasmon is taken as the first energy at which ε₁ rises through zero with an ε₂ under 2, or under 5 if that zero is sharp. The strongest peak of energy loss can lie far higher. Over 8 eV ε₁ often grazes zero, so the plasmon can be many eV wide, and another zero could have counted. Its energy hasn't been tested against measurement."], "structure": {"cell": {"a": 10.961, "b": 3.379, "c": 10.421, "beta": 108.43}, "sites": [["Hf", "2a", 0, 0, 0], ["Zr", "4i", 0.0161, 0, 0.3269], ["Zr", "4i", 0.3172, 0, 0.119], ["Zr", "4i", 0.3256, 0, 0.4263], ["Rh", "4i", 0.3449, 0, 0.7925]], "relaxed_in": "r²SCAN", "starting_structure": "a calculated one from the Alexandria database"}, "values": {"unscreened_plasma_energy_of_free_electrons_eV": 3.36, "least_unscreened_plasma_energy_over_polarisations_eV": 2.73, "polarisation_of_plasmon_and_onset": "in the direction in which the crystal conducts best", "lowest_plasmon_eV": 16.89, "interband_onset_eV": null, "reflectance_percent": {"450 nm": 54, "550 nm": 58, "633 nm": 60, "650 nm": 60}, "permittivity_at_633_nm": {"ε1": -4.2, "ε2": 24}, "interband_ε2": {"0.5 eV": 107, "0.75 eV": 65, "1 eV": 47, "1.25 eV": 36, "1.5 eV": 30, "2 eV": 23, "3 eV": 14, "5 eV": 11}, "plasmonic_quality_−ε1/ε2_at_633_nm": 0.17, "colour_CIELAB": {"L*": 81, "a*": 0, "b*": 4, "C*": 4}, "sunlight_absorbed_by_an_opaque_piece_percent": 37, "daylight_through_a_10_nm_film_percent": 20, "width_of_hyperbolic_range_eV": 0.0, "absorption_of_a_small_sphere_in_water_um2_per_um3": {"400 to 700 nm": 14, "700 to 1350 nm": 4.3}, "mean_interband_ε2_from_800_to_2500_nm": 52}, "ground_state": {"method": "r²SCAN", "program": "dft", "energy_above_hull_meV_per_atom": 41, "magnetic_order": "none"}, "notes_on_the_results": {"notes": ["The free electrons' plasma energy is 3.36 eV (4.3 along b, 2.8 at 38° from a and 2.7 at 19° from c). The plasmon is given for light polarised in the direction in which the crystal conducts best. With the transitions between bands, the lowest plasmon lies at 16.89 eV, where that polarisation's ε₁ rises through zero and ε₂, with the free electrons' part, is 0.68.", "For light polarised in the direction in which the crystal conducts best, the ε₂ of the transitions between bands is already over 1 at 0.3 eV, the lowest energy that is looked at, so no onset is given. A clear window, in which it stays under 1 just above the plasmon, is looked for only where the plasmon lies under 5 eV.", "At 633 nm, depending on the polarisation, the reflectance runs from 58 to 62%, a contrast of 5 points by the unrounded values.", "The absorption of a small sphere of it in water has no strong, clear peak between 0.5 and 5 eV, but rises to 51 μm² per μm³ by 5 eV. The sphere's plasmon needs ε₁ near −3.5 and a small ε₂.", "From 3.50 eV to 3.73 eV, ε₁ is negative for one polarisation and positive for another, and that is the widest of several such stretches. But to count as hyperbolic it has to be larger in size than ε₂ in both, and no such range is 0.05 eV wide. Within that stretch it comes nearest at 3.60 eV, where ε is −1.2 + 13i at 42° from c and 0.37 + 14i at 23° from a."]}, "run_times": {"this_property": ["r²SCAN single point with independent-particle optics (9 atoms, 400 k-points, 100-point k-mesh for the optics, 166 bands, k·p interpolation between the k-points): 48 s on 16 vCPUs (AMD EPYC)."]}}